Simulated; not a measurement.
{"property": "binding energies and charge levels of a defect pair", "host": "4H-SiC", "formula": "SiC", "space_group": "P6_3mc", "defect": "Al on a site of Si next to Mg on a site of Si", "symbol": "Al_Si–Mg_Si", "method": "The defects' values and the gaps are calculated by DFT, and not measured. The main ones are the hybrid HSE06's, with r²SCAN's beside them where those were obtained. The program is the DFT code, a plane-wave PAW code, at 420 eV, with one mean-value k-point in each supercell. In every functional the cell is held at r²SCAN's lattice, and the host's sites and the distances between them are r²SCAN's. At each charge r²SCAN relaxed many starts in the small cell (sites, bonds made or broken, spins and random moves), and the best of those in the main cell. HSE06 then relaxed the best few at the charges that might be stable, with further starts where a carrier might settle on one atom. In the main cell the lowest states' energies add r²SCAN's change from that k-point to a 2×2×2 mesh. Charged cells have Kumagai and Oba's correction (Phys. Rev. B 89, 195205), by our own code, with the static permittivity. Band edges are the perfect crystal's in the same functional, a hybrid's from a coarse mesh plus r²SCAN's change to a fine one, and they aren't shifted to the measured gap. As a check of the size, r²SCAN's lowest structures were relaxed again in the large cell. There is no spin–orbit coupling, dispersion term or vibrational energy. Each run's spin is collinear and fixed. Open shells with no net spin were tried only on dangling bonds in a covalent crystal, or where some moments had turned over by themselves. Holes on separate anions were mostly tried only with parallel spins, so their net spin is undecided.", "known_error": "Against 60 measured levels of pairs, most of them in Si and none a deep one in an oxide, this method's HSE06 missed by 0.09 eV on average and by at most 0.42, so close levels or spins may be in the wrong order, and 14 of the 60 came out metastable or at or beyond a band's edge. Against 18 measured binding energies HSE06 missed by 0.21 eV on average and by at most 0.74, nearly always binding too strongly. Other functionals' values weren't checked against measurements. Levels in wide-gap oxides and nitrides are probably less sure, since they move with the share of exact exchange. The large cell moved about 95% of r²SCAN's levels and bindings by 0.09 eV or less, though it tends to move a layered host's further. Searching 61 defects again, with three times the random moves, found a lower state in HSE06 for 5 of them, by 0.2 to 0.5 eV, and at 7 of 183 stable charges.", "definitions": "The two parts are nearest neighbours of their kinds of site, and an interstitial lies beside its partner or on an atom beside it. A binding energy is the separate parts' energy less the pair's, so it's positive where they attract. At a fixed charge the parts share it in the cheapest way that their counted states allow, which may leave a hole (h⁺) or an electron (e⁻) to the crystal. At a given Fermi level each has its own stable charge, and electrons come and go at that level. A neutral defect is the lowest of its neutral state and its charged ones with their carriers given to the crystal, at the band's edge or self-trapped. Each charge has the lowest sites, shape and spin that were found for it, so a level may join states on unlike sites. Levels are thermodynamic. Stable charges, structures and unlabelled values are HSE06's. A level at or just beyond an edge is of a localised state, and may lie inside the real gap, above all where HSE06's is too narrow. Another functional's values are for the same charges, from its own valence band, and may lie outside its own gap. They're left out where no such state was obtained in it, or its lowest isn't counted. A state isn't counted if a carrier has over 30% of its weight spread on the far half of the atoms, so shallow, hydrogen-like levels are missing, and such a donor or acceptor shows as charged across the gap. Nor is one in which the host breaks down at an extreme charge, by joining its anions with more holes than the parts bring or by further atoms leaving their sites, though most that have a milder charge's shape do count, as do most pairs with v_O at +2. Such states weren't searched in full. A state's energy is its cell's less the perfect cell's, with its electrons exchanged at the valence band's top and no reservoir for its atoms. Its nearest atoms are in Å from its middle. An atom's moment is the spin in its share of the cell, which can be a neighbour's dangling bond's. A small v is a vacancy.", "notes_with_values_in_HSE06_unless_they_name_another_method": ["Some of these results are doubtful; see the notes after them."], "band_gap_eV": {"HSE06": 3.14, "r2SCAN": 2.6}, "binding_energies": {"at_fixed_charge": [{"reaction": "Al_Si(-1) + Mg_Si(+1) → Al_Si–Mg_Si(0)", "binding_eV": {"HSE06": 0.39, "r2SCAN": 0.35, "r2SCAN_in_the_large_cell": 0.34}}, {"reaction": "Al_Si(-1) + Mg_Si(0) → Al_Si–Mg_Si(-1)", "binding_eV": {"HSE06": 0.06, "r2SCAN": 0.01, "r2SCAN_in_the_large_cell": 0.02}}, {"reaction": "Al_Si(-1) + Mg_Si(-1) → Al_Si–Mg_Si(-2)", "binding_eV": {"HSE06": -0.28, "r2SCAN": -0.32, "r2SCAN_in_the_large_cell": -0.29}}, {"reaction": "Al_Si(-1) + Mg_Si(-2) → Al_Si–Mg_Si(-3)", "binding_eV": {"HSE06": -0.95, "r2SCAN": -0.94, "r2SCAN_in_the_large_cell": -0.91}}], "by_fermi_level_in_HSE06": [{"fermi_level": "the valence band's top", "reaction": "Al_Si(0) + Mg_Si(+1) + e⁻ → Al_Si–Mg_Si(0)", "binding_eV": {"HSE06": 0.22}}, {"fermi_level": "mid-gap", "reaction": "Al_Si(-1) + Mg_Si(-2) → Al_Si–Mg_Si(-2) + e⁻", "binding_eV": {"HSE06": -0.7}}, {"fermi_level": "the conduction band's bottom", "reaction": "Al_Si(-1) + Mg_Si(-2) → Al_Si–Mg_Si(-3)", "binding_eV": {"HSE06": -0.95}}], "between_neutral_defects_in_HSE06": {"binding_eV": {"HSE06": 0.54}, "with_their_carriers_in_the_crystal": []}, "further_apart_in_r2SCAN": {"charge": -3, "about": "Some pairings beyond nearest neighbours, on the nearest pair's kinds of site, each relaxed once at its spin, with no search. A negative energy means that it's bound more strongly.", "pairings": [{"sites_apart_Å": 4.36, "energy_above_the_nearest_pair_eV": {"r2SCAN": -0.38}}, {"sites_apart_Å": 4.36, "energy_above_the_nearest_pair_eV": {"r2SCAN": -0.37}}, {"sites_apart_Å": 4.36, "energy_above_the_nearest_pair_eV": {"r2SCAN": -0.32}}]}}, "stable_charges_in_HSE06": [0, -1, -2, -3], "charge_transition_levels": [{"transition": "(0/-1)", "above_valence_band_eV": {"HSE06": 0.65, "r2SCAN": 0.36, "r2SCAN_in_the_large_cell": 0.38}, "below_conduction_band_in_HSE06_eV": 2.49}, {"transition": "(-1/-2)", "above_valence_band_eV": {"HSE06": 1.03, "r2SCAN": 0.76, "r2SCAN_in_the_large_cell": 0.74}, "below_conduction_band_in_HSE06_eV": 2.11}, {"transition": "(-2/-3)", "above_valence_band_eV": {"HSE06": 1.82, "r2SCAN": 1.5, "r2SCAN_in_the_large_cell": 1.47}, "below_conduction_band_in_HSE06_eV": 1.32}], "levels_at_or_just_beyond_an_edge_in_HSE06": [{"transition": "(+1/0)", "above_valence_band_eV": {"HSE06": -0.09}, "below_conduction_band_in_HSE06_eV": 3.23}], "parts_alone": {"Al_Si": {"stable_charges_in_HSE06": [0, -1], "charge_transition_levels": [{"transition": "(0/-1)", "above_valence_band_eV": {"HSE06": 0.16}, "below_conduction_band_in_HSE06_eV": 2.98}]}, "Mg_Si": {"stable_charges_in_HSE06": [1, 0, -1, -2], "charge_transition_levels": [{"transition": "(+1/0)", "above_valence_band_eV": {"HSE06": 0.32, "r2SCAN": 0.02, "r2SCAN_in_the_large_cell": 0.07}, "below_conduction_band_in_HSE06_eV": 2.82}, {"transition": "(0/-1)", "above_valence_band_eV": {"HSE06": 0.69, "r2SCAN": 0.43, "r2SCAN_in_the_large_cell": 0.44}, "below_conduction_band_in_HSE06_eV": 2.45}, {"transition": "(-1/-2)", "above_valence_band_eV": {"HSE06": 1.15, "r2SCAN": 0.88, "r2SCAN_in_the_large_cell": 0.84}, "below_conduction_band_in_HSE06_eV": 1.99}]}}, "states": [{"method": "HSE06, with r²SCAN's change to the finer mesh in its energy", "charge": 3, "stable_for_fermi_levels_eV": null, "net_spin_μB": 0, "structure": "One Mg lies on a 4-fold site of Si, with 4 C at 2.15 to 2.18 Å. One Al lies on a 4-fold site of Si, with 4 C at 1.96 to 2.02 Å. Those two atoms are 3.06 Å apart.", "energy_eV": {"HSE06": -1180.987}, "of_which_Kumagai_Oba_correction_eV": 1.067}, {"method": "HSE06, with r²SCAN's change to the finer mesh in its energy", "charge": 1, "stable_for_fermi_levels_eV": null, "net_spin_μB": 2, "structure": "One Al lies on a 4-fold site of Si, with 4 C at 1.95 to 2.06 Å. One Mg lies on a 4-fold site of Si, with 4 C at 2.12 to 2.14 Å. Those two atoms are 3.04 Å apart. Its largest moments, in μB, are 0.51 on C, 0.46 on C, 0.42 on C, 0.31 on C, -0.22 on C and 0.15 on Mg.", "energy_eV": {"HSE06": -1182.505}, "of_which_Kumagai_Oba_correction_eV": 0.11}, {"method": "HSE06, with r²SCAN's change to the finer mesh in its energy", "charge": 0, "stable_for_fermi_levels_eV": [0.0, 0.65], "net_spin_μB": 3, "structure": "One Al lies on a 4-fold site of Si, with 4 C at 1.96 to 1.99 Å. One Mg lies on a 4-fold site of Si, with 4 C at 2.10 to 2.13 Å. Those two atoms are 3.07 Å apart. Its largest moments, in μB, are 0.56 on C, 0.48 on C, 0.45 on C, 0.44 on C and 0.17 on Mg.", "energy_eV": {"HSE06": -1182.597}, "of_which_Kumagai_Oba_correction_eV": 0, "nearest_atoms": ["Al 0.00 0.89 1.24", "Mg 0.00 -0.89 -1.24", "C -1.62 1.78 0.59", "C 0.00 -1.03 0.85", "C 1.63 1.78 0.59", "C 0.00 0.83 3.23", "C 0.00 1.09 -1.98", "C 1.71 -1.92 -1.98", "C -1.72 -1.93 -1.98"], "next_state_found": {"method": "HSE06, with r²SCAN's change to the finer mesh in its energy", "higher_by_eV": {"HSE06": 0.02}, "net_spin_μB": 3, "structure": "One Al lies on a 4-fold site of Si, with 4 C at 1.96 to 1.98 Å. One Mg lies on a 4-fold site of Si, with 4 C at 2.08 to 2.16 Å. Those two atoms are 3.07 Å apart. Its largest moments, in μB, are 0.55 on C, 0.49 on C, 0.47 on C, 0.39 on C and 0.17 on Mg."}}, {"method": "HSE06, with r²SCAN's change to the finer mesh in its energy", "charge": -1, "stable_for_fermi_levels_eV": [0.65, 1.03], "net_spin_μB": 2, "structure": "One Al lies on a 4-fold site of Si, with 4 C at 1.96 to 1.99 Å. One Mg lies on a 4-fold site of Si, with 4 C at 2.06 to 2.15 Å. Those two atoms are 3.09 Å apart. Its largest moments, in μB, are 0.59 on C, 0.52 on C, 0.13 on C and 0.12 on Mg.", "energy_eV": {"HSE06": -1181.951}, "of_which_Kumagai_Oba_correction_eV": 0.182, "nearest_atoms": ["Al 0.01 0.91 1.25", "Mg -0.01 -0.91 -1.25", "C 0.00 -1.01 0.88", "C -1.62 1.79 0.60", "C 1.63 1.80 0.60", "C 0.01 0.85 3.24", "C -1.69 -1.88 -1.93", "C 1.69 -1.87 -1.94", "C 0.01 1.12 -1.97"], "next_state_found": {"method": "HSE06", "higher_by_eV": {"HSE06": 0.03}, "net_spin_μB": 0, "structure": "One Al lies on a 4-fold site of Si, with 4 C at 1.96 to 1.99 Å. One Mg lies on a 4-fold site of Si, with 4 C at 2.06 to 2.15 Å. Those two atoms are 3.08 Å apart. Its largest moments, in μB, are 0.57 on C and -0.52 on C. With opposed moments it may be a broken-symmetry stand-in, in which case the true spin state and the gaps to other spins may differ."}}, {"method": "HSE06, with r²SCAN's change to the finer mesh in its energy", "charge": -2, "stable_for_fermi_levels_eV": [1.03, 1.82], "net_spin_μB": 1, "structure": "One Al lies on a 4-fold site of Si, with 4 C at 1.96 to 1.98 Å. One Mg lies on a 4-fold site of Si, with 4 C at 2.07 to 2.15 Å. Those two atoms are 3.09 Å apart. Its largest moments, in μB, are 0.58 on C.", "energy_eV": {"HSE06": -1180.916}, "of_which_Kumagai_Oba_correction_eV": 0.685, "nearest_atoms": ["Al 0.00 -0.90 -1.26", "Mg 0.00 0.90 1.26", "C 0.00 -1.17 0.69", "C 0.00 0.97 -1.86", "C 1.62 -1.84 -1.89", "C -1.62 -1.84 -1.89", "C 1.72 1.85 0.59", "C -1.71 1.84 0.59", "C 0.00 0.84 3.35"], "next_state_found": {"method": "HSE06, with r²SCAN's change to the finer mesh in its energy", "higher_by_eV": {"HSE06": 0.02}, "net_spin_μB": 1, "structure": "One Al lies on a 4-fold site of Si, with 4 C at 1.95 to 1.99 Å. One Mg lies on a 4-fold site of Si, with 4 C at 2.06 to 2.15 Å. Those two atoms are 3.09 Å apart. Its largest moments, in μB, are 0.58 on C."}}, {"method": "HSE06, with r²SCAN's change to the finer mesh in its energy", "charge": -3, "stable_for_fermi_levels_eV": [1.82, 3.14], "net_spin_μB": 0, "structure": "One Al lies on a 4-fold site of Si, with 4 C at 1.91 to 2.00 Å. One Mg lies on a 4-fold site of Si, with 4 C at 2.07 to 2.10 Å. Those two atoms are 3.09 Å apart.", "energy_eV": {"HSE06": -1179.095}, "of_which_Kumagai_Oba_correction_eV": 1.546, "nearest_atoms": ["Al 0.00 0.88 1.27", "Mg 0.00 -0.88 -1.27", "C 0.00 -0.97 0.80", "C -1.61 1.83 0.60", "C 1.61 1.83 0.60", "C 0.00 0.91 3.27", "C -1.71 0.11 -1.96", "C 0.00 -2.86 -1.96", "C 1.71 0.11 -1.95"], "next_state_found": {"method": "HSE06, with r²SCAN's change to the finer mesh in its energy", "higher_by_eV": {"HSE06": 0.04}, "net_spin_μB": 0, "structure": "One Al lies on a 4-fold site of Si, with 4 C at 1.90 to 2.00 Å. One Mg lies on a 4-fold site of Si, with 4 C at 2.05 to 2.10 Å. Those two atoms are 3.06 Å apart."}}], "search": {"charges_tried": [-5, -4, -3, -2, -1, 0, 1, 2, 3], "r2SCAN_relaxations_in_the_small_cell": 463, "r2SCAN_relaxations_in_the_main_cell": 42, "HSE06_relaxations": 26}, "host_crystal": {"lattice": "relaxed in r²SCAN", "primitive_cell_Å": ["3.0775 0.0000 0.0000", "-1.5388 2.6652 0.0000", "0.0000 0.0000 10.0765"], "atoms_Å": ["Si 0.0000 0.0000 10.0762", "Si 0.0000 0.0000 5.0380", "Si 0.0000 1.7768 2.5194", "Si 1.5388 0.8884 7.5577", "C 0.0000 0.0000 1.8885", "C 0.0000 0.0000 6.9268", "C 0.0000 1.7768 4.4143", "C 1.5388 0.8884 9.4526"], "static_permittivity_in_r2SCAN_xx_yy_zz": [9.7, 9.7, 10.4], "supercells": {"small": {"atoms": 96, "nearest_image_Å": 10.7}, "main": {"atoms": 160, "nearest_image_Å": 12.3, "matrix": [[0, 4, 0], [2, -1, -1], [-5, -2, 0]], "k_point": [0.188, 0.145, 0.25]}, "large": {"atoms": 320, "nearest_image_Å": 15.9}}}, "notes_on_the_results": {"notes_with_values_in_HSE06_unless_they_name_another_method": ["Al_Si–Mg_Si(0) has another spin within 0.1 eV, so its spin is undecided.", "Al_Si–Mg_Si(-1) has another spin within 0.1 eV, so its spin is undecided."]}, "run_times": ["search of many r²SCAN relaxations, four at a time, in the small cell, 13 runs (96 atoms): 469 to 1,226 s each on 16 vCPUs (AMD EPYC).", "r²SCAN relaxation, in the main cell, 46 runs: 25 to 133 s each on 8 vCPUs (AMD EPYC, Intel Xeon).", "HSE06 band edges, in the primitive cell (8 atoms): 8 s on 32 vCPUs (AMD EPYC).", "r²SCAN band edges, in the primitive cell, 2 runs (8 atoms): 6 to 10 s each on 32 vCPUs (AMD EPYC).", "HSE06 relaxation, in the main cell, 27 runs: 5 to 18 s each on one H100.", "r²SCAN single point, in the main cell on 2×2×2 k-points, 43 runs: 35 to 135 s each on 16 vCPUs (AMD EPYC, Intel Xeon).", "r²SCAN single point, in the main cell, 18 runs: 19 to 76 s each on 8 vCPUs (AMD EPYC).", "r²SCAN relaxation, in the large cell: 31 s on 32 vCPUs (AMD EPYC).", "r²SCAN relaxation, in the large cell, 5 runs: 5 to 7 s each on one H100."]}